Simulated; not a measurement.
{"formula": "ZrMo2O8", "space_group": "C2/c", "property": "surface energy and band edges", "of": {"face": "(0 0 1)", "termination": "O, with O at 0.12 Å and O at 0.66 Å beneath it as cut"}, "method": {"name": "r²SCAN on a slab, with HSE06 for the band edges that are marked so", "program": "dft", "known_error": "In our tests on ten faces, ionisation energies were on average 0.4 eV off in HSE06 and 0.8 in r²SCAN, and up to 1.1 and 1.7 too low (MgO), and seven faces' affinities 0.3 and 0.4 eV off on average, and up to 0.9 and 1.2; the surface energy is untested."}, "notes": ["The band edges are the crystal's own, and leave out the face's states in the gap.", "The cut breaks 4.4 Mo–O (1.99 Å) and 4.4 Zr–O (2.23 Å) bonds per nm², for the two new faces together.", "The slab is bare and stoichiometric. A learned potential (PET-OMat) chose its cut and starting positions, from which r²SCAN relaxed it, with its middle held. A reconstruction may have been missed.", "The remaining notes are on the crystal's structure and ground state.", "In a wide-gap oxide of Ti, V, Nb, Ta, Mo or W, the gap in r²SCAN is typically 0 to 15% below the measured edge of absorption, by our tests."], "structure": {"cell": {"a": 11.479, "b": 7.92, "c": 7.48, "beta": 122.27}, "sites": [["Zr", "4e", 0, 0.0198, 0.25], ["Mo", "8f", 0.2171, 0.2782, 0.7584], ["O", "8f", 0.0938, 0.1135, 0.5805], ["O", "8f", 0.1323, 0.4619, 0.6656], ["O", "8f", 0.1465, 0.2035, 0.2871], ["O", "8f", 0.1537, 0.1645, 0.9384]], "relaxed_in": "r²SCAN", "starting_structure": "a measured one from the Crystallography Open Database", "slab": {"atoms": 66, "thickness_A": 19.0, "surface_cell": {"a": 6.97, "b": 6.97, "gamma": 110.8}}}, "values": {"surface_energy_J_per_m2": 0.56, "ionisation_energy_eV": 8.4, "electron_affinity_eV": 5.08, "ionisation_energy_hse06_eV": 9.16, "electron_affinity_hse06_eV": 4.81, "gap_at_face_eV": 3.17, "filled_surface_states_above_valence_top_eV": 0.15, "tensile_surface_stress_averaged_over_directions_N_per_m": 2.2, "outer_atoms_move_out_from_slab_middle_A": {"O": 0.06}}, "ground_state": {"method": "r²SCAN", "program": "dft", "energy_above_hull_meV_per_atom": 0, "magnetic_order": "none"}, "run_times": {"this_property": ["The learned potential PET-OMat, first guess at the structure, which DFT may not use (22 atoms): 17 s on 4 vCPUs (AMD EPYC).", "The learned potential PET-OMat, screening and relaxations of candidate slabs, 4 runs: from 3.0 min (at most 128 atoms, 1 face) to 18 min (at most 128 atoms, 13 faces) on 16 vCPUs (AMD EPYC), summing to 33 min.", "r²SCAN relaxation in a fixed cell, 6 runs (9 k-points, cell with vacuum): from 24 s (44 atoms, 7 steps) to 43 s (66 atoms, 7 steps) on 16 vCPUs (AMD EPYC), summing to 3.5 min.", "r²SCAN single point, 6 runs (9 k-points, cell with vacuum): from 11 s (44 atoms) to 24 s (66 atoms) on 16 vCPUs (AMD EPYC), summing to 99 s.", "r²SCAN single point, 6 runs: from 15 s (22 atoms, 36 k-points) to 39 s (44 atoms, 4 k-points, cell with vacuum) on 4 vCPUs (AMD EPYC), summing to 2.6 min.", "r²SCAN single point with band energies, 3 runs (66 atoms, 9 k-points, bands at 20 k-points, cell with vacuum): 29 to 52 s each on 16 vCPUs, summing to 2.1 min.", "r²SCAN single point with band energies (22 atoms, 3×3×3 k-mesh, bands at 1 k-point): 12 s on 4 vCPUs (AMD EPYC).", "HSE06 single point with band energies (22 atoms, 3×3×3 k-mesh, bands at 2 k-points): 18 s on 16 vCPUs (AMD EPYC).", "HSE06 single point, 3 runs (44 atoms, 4 k-points, cell with vacuum): 35 to 46 s each on 16 vCPUs (AMD EPYC), summing to 2.0 min.", "Together these used 12 vCPU-hours.", "These runs were for 3 cuts of its faces together."]}}